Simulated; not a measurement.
{"formula": "Y4C2Te", "space_group": "Cmcm", "property": "magnetic ground state among collinear orders", "method": {"name": "r²SCAN", "program": "dft", "known_error": "On metals with no moment on V to Ni or in an f shell in our tests, it told rightly whether a magnet has a net moment or is an antiferromagnet in 4 of 7, gave moments to 7 of 18 that have no magnetic order, and made weak magnets' moments several times too large. Its competing phases and elements may have used any of our builds. Put on one zero, their energies agreed within 0.13 meV per atom in nine of ten, but about one magnetic run in fifty ended in another state."}, "notes": ["The moments are spins alone, and a site's is that within a sphere whose radius is about 0.4 of its atom's shortest bond.", "A label such as Y2 counts that element's sites, in the structure's order.", "The values leave out spin–orbit coupling.", "r²SCAN can give a metal moments that are too large, or that the real one lacks, and can choose the wrong order."], "caution": "Some of these results are doubtful; see the notes after them.", "values": {"magnetic_order": "antiferromagnetic", "kind_of_order_is_decided_in_this_method": true, "net_moment_μB_per_formula_unit": 0.0, "site_moments_μB": {"Y2": [0.1, -0.1], "Y3": [0.05, -0.05]}, "list_of_orders": [{"order": "the ground state's order", "energy_meV_per_magnetic_atom": -23}, {"order": "parallel spins", "energy_meV_per_magnetic_atom": 0}, {"order": "no moments", "energy_meV_per_magnetic_atom": 67}]}, "structure": {"cell": {"a": 3.814, "b": 12.4, "c": 12.799}, "sites": [["Y", "4a", 0, 0, 0], ["Y", "4c", 0, 0.4185, 0.25], ["Y", "8f", 0, 0.257, 0.6023], ["C", "8f", 0, 0.3641, 0.0604], ["Te", "4c", 0, 0.109, 0.25]], "relaxed_in": "r²SCAN", "starting_structure": "a calculated one from the Alexandria database"}, "ground_state": {"method": "r²SCAN", "program": "dft", "energy_above_hull_meV_per_atom": 26}, "notes_on_the_results": {"notes": ["By their coarse meshes of k-points, the list's energies can be several meV off.", "Spins are parallel out to 3.81 Å, and opposed in all of the Y2–Y2 pairs at 6.49 Å and in all at 6.71 Å. The spins form (010) layers 2.0 to 4.2 Å apart, two up and two down. The pairs that Te bridges at over 140° are Y–Te–Y at 6.49 Å (141°), all opposed.", "This is the lowest state found from seven collinear starts. The list's distances and energies, per magnetic atom, are from rougher runs with fewer k-points, on the structure relaxed from parallel spins. With the two compared states relaxed and with the full k-points, this state lies 21 meV per magnetic atom below parallel spins. Most of the moment lies outside the spheres of the atoms that count as magnetic, so these energies aren't couplings between those atoms' spins. The list leaves out further states, from −15.7 up. The atoms that count as magnetic here are 1/4 of the Y."]}}